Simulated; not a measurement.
{"formula": "CsOsF6", "space_group": "R-3m", "property": "magnetocrystalline anisotropy and orbital moments", "method": {"name": "r²SCAN with spin–orbit coupling", "program": "dft", "known_error": "On insulators with first-row d³ or high-spin d⁵ ions in our tests, it missed the measured anisotropy by up to 0.35 meV per magnetic atom."}, "notes": ["In the calculated order, spins are opposed in all of the Os–Os pairs at 5.34 Å and in none at 7.07 Å. The real crystal's pattern can be another.", "With 4d and 5d ions we have set three insulators against measurements, whose sizes are uncertain by a factor of two or three. For SrRu₂O₆ and NaOsO₃ r²SCAN gave the measured easy axis, but a smaller size, by up to about five times, or fifteen with canting left out. For (NH₄)₂ReF₆, with rubidium standing in for its ammonium, it gave about twice the size that a powder's susceptibility suggests, and the other sign.", "The finest k-mesh has 125 points, with a smearing of 0.05 eV.", "The anisotropy is for 0 K, and includes the dipolar energy.", "The remaining notes are on the crystal's structure and ground state.", "With spin–orbit coupling a gap in r²SCAN is usually too narrow, so it needn't be nearer the real one than the gap without.", "The magnetic orders were compared without spin–orbit coupling, which is strong on Os, and can change which is lowest.", "r²SCAN can choose the wrong magnetic order, or give one to a crystal that really has none."], "caution": "The crystal's structure or ground state is in some doubt; see the notes after the results.", "structure": {"cell": {"a": 8.017, "c": 8.016}, "sites": [["Cs", "3a", 0, 0, 0], ["Os", "3b", 0, 0, 0.5], ["F", "18h", 0.11, 0.89, 0.6388]], "relaxed_in": "r²SCAN", "starting_structure": "a calculated one from the Alexandria database"}, "values": {"anisotropy_constant_MJ_per_m3": -4.47, "anisotropy_energy_meV_per_magnetic_atom": -4.2, "easy_plane_at_right_angles_to": "c", "direction_is_clear_of_the_known_error": true}, "ground_state": {"method": "r²SCAN", "program": "dft", "energy_above_hull_meV_per_atom": 0, "magnetic_order": "antiferromagnetic"}, "notes_on_the_results": {"notes": ["The anisotropy is from self-consistent runs with spin–orbit coupling, since second variation fails for it. In r²SCAN, without the coupling, the spin moments within atomic spheres are Os ±1.42, F ±0.12 μB. Without spin–orbit coupling, and on a rough k-mesh, the gap is about 2.3 eV. With the coupling, the narrowest in the self-consistent runs is 1.84 eV.", "The spins lie in the plane at right angles to c. Along c they cost 4.15 meV per magnetic atom more, so K = −4.47 MJ/m³.", "No orbital moments are given, since they come from second variation, which fails for this crystal.", "The remaining notes are on the crystal's structure and ground state.", "Without a U, the gap in r²SCAN of a compound with moments on an open d shell can be several times too narrow."]}, "run_times": {"this_property": ["r²SCAN single point with force-theorem magnetic anisotropy, stopped by an error (16 atoms, 50 k-points, spin-polarised): 28 s on 16 vCPUs (Intel Xeon).", "r²SCAN single point (16 atoms, 50 k-points, spin-polarised): 30 s on 4 vCPUs (Intel Xeon).", "pymatgen, Ewald sums of magnetic dipoles: 2 s on 4 vCPUs (AMD EPYC).", "r²SCAN+SOC single point, 4 runs (16 atoms): from 34 s (50 k-points) to 2.4 min (5×5×5 k-mesh) on 16 vCPUs, summing to 5.0 min.", "Together these used 89 vCPU-minutes."]}}